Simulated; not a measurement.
{"formula": "CsUSeS", "space_group": "R3m", "property": "Bader charges", "method": {"name": "r²SCAN+rVV10, with Bader's analysis of the density", "program": "our DFT code", "known_error": "In our tests on over 100 crystals, our DFT code's and VASP's mean charges of an element differed by 0.01 e in the median, and by about 0.3 e at most, in perchlorates, where our DFT code's match a calculation with all the electrons."}, "notes": ["A Bader charge is not an oxidation state: in a salt it's usually smaller, and in an alloy it also counts how the atoms share the space.", "Our own script averages the atoms' charges, and gives any maximum of the density on a bond between two like atoms of a non-metal or metalloid to those atoms.", "Electrons between the atoms, as in an electride, count as an atom's unless the density has a maximum there.", "The values leave out spin–orbit coupling.", "The remaining notes are on the crystal's structure and ground state.", "A partly filled 5f shell has several states in r²SCAN, and a calculation can end in one that is up to 0.1 eV per atom above the lowest, with another gap and another ranking of the magnetic orders.", "The ground state's moments on uranium are the spins alone, without the orbital moments that spin–orbit coupling brings. The real moments on uranium, and their order, may be quite different, or they may vanish.", "r²SCAN puts the filled 5f levels of uranium too high and the empty ones too low, which can close a gap, and then makes its magnetic order unreliable.", "r²SCAN+rVV10 can give a metal moments that are too large, or that the real one lacks, and can choose the wrong order."], "caution": "The crystal's structure or ground state is in some doubt; see the notes after the results.", "values": {"mean_charges_e": {"Cs": 0.76, "U": 1.87, "Se": -1.27, "S": -1.36}, "mean_basin_volumes_Å3": {"Cs": 36.8, "U": 22.3, "Se": 36.1, "S": 31.8}}, "structure": {"cell": {"a": 4.194, "c": 25.001}, "sites": [["Cs", "3a", 0, 0, 0], ["U", "3a", 0, 0, 0.1737], ["Se", "3a", 0, 0, 0.773], ["S", "3a", 0, 0, 0.5669]], "relaxed_in": "r²SCAN+rVV10", "starting_structure": "a calculated one from the Alexandria database"}, "ground_state": {"method": "r²SCAN+rVV10", "program": "our DFT code", "energy_above_hull_meV_per_atom": 21, "magnetic_order": "ferromagnetic", "kind_of_order_is_decided_in_this_method": false}, "notes_on_the_results": {"notes": ["The remaining notes are on the crystal's structure and ground state.", "The magnetic order is undecided, since the lowest states are too close to rank with confidence.", "The ground state's bands, in r²SCAN+rVV10, touch or overlap only slightly, and that functional can close a real gap.", "Spin–orbit coupling takes the ground state's density of states at the Fermi level from 0.11 to 0.14 per eV per atom."]}, "run_times": {"this_property": ["Our DFT code, r²SCAN+rVV10 single point with Bader charges (4 atoms, 2,048 k-points, spin-polarised): 87 s on 16 vCPUs (Intel Xeon)."]}}